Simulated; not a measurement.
{"formula": "Sb2Se3", "space_group": "C2/m", "property": "shifts of the vibrations at Γ with pressure", "method": {"name": "harmonic modes at Γ, from force constants by displacements in r²SCAN+rVV10, in cells with 2% less and more volume, with the shape and atoms relaxed", "program": "The DFT code, with our own scripts for the modes and their slopes", "known_error": "In our tests on 14 insulators without moments, half of 62 measured slopes, all under 10 cm⁻¹ per GPa, were met within 0.4, and nine in ten within 1.1."}, "notes": ["A Grüneisen parameter is −d ln ν/d ln V, and a slope is that times the frequency over the bulk modulus, both at zero pressure and 0 K.", "Under 50 cm⁻¹ neither a Grüneisen parameter nor a slope counts as a value, since a small error in the forces can change them much.", "In our tests, two codes' Grüneisen parameters differed by up to 0.15 for lines above 170 cm⁻¹, and mostly by up to 0.4 for those from 90 to 150, and none under 90 was compared. For a line near 90 cm⁻¹ that pressure softens fast, they were −5.9 and −4.4.", "Polar modes are taken at their transverse frequencies.", "The cell's angles change too, so the axes' changes needn't add up to the volume's.", "The values leave out spin–orbit coupling.", "The remaining notes are on the crystal's structure and ground state.", "Without spin–orbit coupling, a narrow gap in r²SCAN+rVV10 of a compound of Sb, Te, Hg or Tl can be too wide as well as too narrow."], "caution": "The crystal's structure or ground state is in some doubt; see the notes after the results.", "values": {"highest_mode_slope_cm-1_per_GPa": 0.3, "highest_mode_gruneisen_parameter": 0.03, "least_gruneisen_parameter_of_modes_from_50_cm-1": -0.17, "modes": [{"frequency_cm-1": 42, "symmetry": "Bu", "allowed_in": "infrared", "gruneisen_parameter": null, "slope_cm-1_per_GPa": null, "kinetic_energy_and_motion": "Sb 65%, Se 35%"}, {"frequency_cm-1": 46, "symmetry": "Bg", "allowed_in": "Raman", "gruneisen_parameter": null, "slope_cm-1_per_GPa": null, "kinetic_energy_and_motion": "Sb 83%, Se 17%"}, {"frequency_cm-1": 47, "symmetry": "Ag", "allowed_in": "Raman", "gruneisen_parameter": null, "slope_cm-1_per_GPa": null, "kinetic_energy_and_motion": "Sb 60%, Se 40%"}, {"frequency_cm-1": 54, "symmetry": "Ag", "allowed_in": "Raman", "gruneisen_parameter": 5.0, "slope_cm-1_per_GPa": 10.3, "kinetic_energy_and_motion": "Se 62%, Sb 38%; stretches Sb–Se"}, {"frequency_cm-1": 55, "symmetry": "Au", "allowed_in": "infrared", "gruneisen_parameter": 1.2, "slope_cm-1_per_GPa": 2.6, "kinetic_energy_and_motion": "Sb 74%, Se 26%"}, {"frequency_cm-1": 68, "symmetry": "Bg", "allowed_in": "Raman", "gruneisen_parameter": 0.4, "slope_cm-1_per_GPa": 1.1, "kinetic_energy_and_motion": "Sb 70%, Se 30%"}, {"frequency_cm-1": 69, "symmetry": "Ag", "allowed_in": "Raman", "gruneisen_parameter": 1.6, "slope_cm-1_per_GPa": 4.2, "kinetic_energy_and_motion": "Sb 67%, Se 33%"}, {"frequency_cm-1": 71, "symmetry": "Bu", "allowed_in": "infrared", "gruneisen_parameter": 2.2, "slope_cm-1_per_GPa": 6.0, "kinetic_energy_and_motion": "Se 54%, Sb 46%; stretches Sb–Se"}, {"frequency_cm-1": 86, "symmetry": "Au", "allowed_in": "infrared", "gruneisen_parameter": 1.3, "slope_cm-1_per_GPa": 4.3, "kinetic_energy_and_motion": "Se 53%, Sb 47%; stretches Sb–Se"}, {"frequency_cm-1": 90, "symmetry": "Ag", "allowed_in": "Raman", "gruneisen_parameter": 1.9, "slope_cm-1_per_GPa": 6.6, "kinetic_energy_and_motion": "Se 52%, Sb 48%"}, {"frequency_cm-1": 91, "symmetry": "Bu", "allowed_in": "infrared", "gruneisen_parameter": 0.8, "slope_cm-1_per_GPa": 2.8, "kinetic_energy_and_motion": "Se 65%, Sb 35%"}, {"frequency_cm-1": 99, "symmetry": "Bg", "allowed_in": "Raman", "gruneisen_parameter": 1.6, "slope_cm-1_per_GPa": 5.9, "kinetic_energy_and_motion": "Se 74%, Sb 26%; stretches Sb–Se"}, {"frequency_cm-1": 105, "symmetry": "Ag", "allowed_in": "Raman", "gruneisen_parameter": 0.3, "slope_cm-1_per_GPa": 1.3, "kinetic_energy_and_motion": "Se 57%, Sb 43%"}, {"frequency_cm-1": 121, "symmetry": "Bu", "allowed_in": "infrared", "gruneisen_parameter": 0.9, "slope_cm-1_per_GPa": 4.2, "kinetic_energy_and_motion": "Se 95%"}, {"frequency_cm-1": 124, "symmetry": "Au", "allowed_in": "infrared", "gruneisen_parameter": 0.8, "slope_cm-1_per_GPa": 4.0, "kinetic_energy_and_motion": "Se 83%, Sb 17%; stretches Sb–Se"}, {"frequency_cm-1": 133, "symmetry": "Bg", "allowed_in": "Raman", "gruneisen_parameter": 0.7, "slope_cm-1_per_GPa": 3.5, "kinetic_energy_and_motion": "Se 84%, Sb 16%; stretches Sb–Se"}, {"frequency_cm-1": 135, "symmetry": "Ag", "allowed_in": "Raman", "gruneisen_parameter": 0.6, "slope_cm-1_per_GPa": 3.1, "kinetic_energy_and_motion": "Se 95%"}, {"frequency_cm-1": 136, "symmetry": "Au", "allowed_in": "infrared", "gruneisen_parameter": 0.8, "slope_cm-1_per_GPa": 3.9, "kinetic_energy_and_motion": "Se 88%"}, {"frequency_cm-1": 137, "symmetry": "Bg", "allowed_in": "Raman", "gruneisen_parameter": 0.7, "slope_cm-1_per_GPa": 3.7, "kinetic_energy_and_motion": "Se 96%"}, {"frequency_cm-1": 150, "symmetry": "Bu", "allowed_in": "infrared", "gruneisen_parameter": 0.1, "slope_cm-1_per_GPa": 0.4, "kinetic_energy_and_motion": "Se 86%"}, {"frequency_cm-1": 157, "symmetry": "Ag", "allowed_in": "Raman", "gruneisen_parameter": 0.5, "slope_cm-1_per_GPa": 3.0, "kinetic_energy_and_motion": "Se 92%; stretches Sb–Se"}, {"frequency_cm-1": 180, "symmetry": "Bu", "allowed_in": "infrared", "gruneisen_parameter": -0.14, "slope_cm-1_per_GPa": -0.9, "kinetic_energy_and_motion": "Se 64%, Sb 36%; stretches Sb–Se"}, {"frequency_cm-1": 182, "symmetry": "Ag", "allowed_in": "Raman", "gruneisen_parameter": -0.17, "slope_cm-1_per_GPa": -1.2, "kinetic_energy_and_motion": "Se 69%, Sb 31%"}, {"frequency_cm-1": 187, "symmetry": "Ag", "allowed_in": "Raman", "gruneisen_parameter": 0.2, "slope_cm-1_per_GPa": 1.4, "kinetic_energy_and_motion": "Sb 52%, Se 48%; stretches Sb–Se"}, {"frequency_cm-1": 194, "symmetry": "Bu", "allowed_in": "infrared", "gruneisen_parameter": 0.16, "slope_cm-1_per_GPa": 1.2, "kinetic_energy_and_motion": "Se 51%, Sb 49%; stretches Sb–Se"}, {"frequency_cm-1": 199, "symmetry": "Ag", "allowed_in": "Raman", "gruneisen_parameter": 0.1, "slope_cm-1_per_GPa": 0.7, "kinetic_energy_and_motion": "Se 50%, Sb 50%; stretches Sb–Se"}, {"frequency_cm-1": 209, "symmetry": "Bu", "allowed_in": "infrared", "gruneisen_parameter": 0.03, "slope_cm-1_per_GPa": 0.3, "kinetic_energy_and_motion": "Se 52%, Sb 48%; stretches Sb–Se"}], "bulk_modulus_GPa": 26, "percent_change_of_axes_for_1_percent_of_volume": {"a": 0.48, "b": 0.12, "c": 0.37}}, "measured": ["Measured on Sb2Se3 (Pnma): bulk modulus 30 GPa (powder, pressure-volume equation of state)."], "structure": {"cell": {"a": 14.096, "b": 4, "c": 9.913, "beta": 96.68}, "sites": [["Sb", "4i", 0.1142, 0, 0.4524], ["Sb", "4i", 0.3044, 0, 0.8632], ["Se", "4i", 0.1245, 0, 0.9616], ["Se", "4i", 0.2761, 0, 0.3452], ["Se", "4i", 0.4689, 0, 0.7088]], "relaxed_in": "r²SCAN+rVV10", "starting_structure": "a guess, made by putting other elements into another crystal's structure, and relaxing or resizing it with learned potentials"}, "ground_state": {"method": "r²SCAN+rVV10", "program": "dft", "energy_above_hull_meV_per_atom": 16, "magnetic_order": "none"}, "notes_on_the_results": {"notes": ["A separate calculation of its harmonic spectrum, by frozen waves, found no imaginary mode at its own wavevectors.", "The remaining notes are on the crystal's structure and ground state.", "The crystal lies 16 meV per atom above another structure of this formula, a measured one (COD 1537807) in space group Pnma, whose strongest bonds, judged by their lengths, form chains."]}, "run_times": {"this_property": ["r²SCAN+rVV10 relaxation in a fixed cell, 9 runs (10 atoms, 144 k-points): from 11 s (3 steps) to 38 s (7 steps) on 16 vCPUs, summing to 3.0 min.", "r²SCAN+rVV10 finite-difference Γ-point phonons with their ground state, 4 runs (10 atoms): from 2.1 min (144 k-points) to 8.0 min (600 k-points) on 16 vCPUs (AMD EPYC), summing to 25 min.", "Together these used 7.4 vCPU-hours."]}}